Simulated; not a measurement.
{"reaction": "Ir(iPr-amd)(chd) → Ir(iPr-amd) + chd", "what": "Loss of chd from (1,3-cyclohexadiene)(N,N'-diisopropylacetamidinato)iridium as a neutral molecule, in the gas", "ligands": {"iPr-amd": "N,N'-diisopropylacetamidinato", "chd": "1,3-cyclohexadiene"}, "about": "Each species is calculated as one uncharged molecule in vacuum, in its lowest form found, whatever its form in a real solid, liquid or vapour. Molecules are chosen to fill series, and some have never been made.", "series": ["Loss of chd from Ir(chd)Z as a neutral molecule, in the gas"], "method": {"program": "The DFT code, in Gaussian basis sets, with all electrons and scalar relativity (X2C).", "structures": "Shapes, conformers and spins were searched with the learned potential OrbMol-v2. The lowest few of each spin were then relaxed in PBE0-D3(BJ), which also gave the harmonic vibrations. That used x2c-TZVPPall on C and H, and the energies' basis on other atoms.", "energies": "Single points on those structures, each with a search for lower electronic states, in x2c-TZVPPall (quadruple zeta from K on) with added diffuse functions, and with no counterpoise correction. Open shells are unrestricted, and so is a singlet where that lowers it. Each species has the spin that is lowest in ωB97M-V, which is the main method. ωB97M(2) is a double hybrid. Its second-order term can fail badly for a partly filled d shell, above all in the first row.", "CCSD(T)": "On restricted Hartree–Fock orbitals, in x2c-TZVPPall, plus MP2's change on going to x2c-QZVPPall with added diffuse functions. Hf to Hg instead have cc-pwCVTZ-PP and cc-pwCVQZ-PP, with core potentials. The valence is correlated, with any shells just under it, and the rest is frozen. It isn't extrapolated to a complete basis.", "thermal_terms": "An ideal gas at 1 bar, of rigid rotors with PBE0-D3(BJ)'s unscaled harmonic vibrations. The entropy of modes under about 100 cm⁻¹ is damped by Grimme's formula. Only one conformer counts, so entropies and free energies of floppy molecules are rough. All the methods share these terms, and the spin–orbit shift.", "charges_and_bond_orders": "Intrinsic charges and spin populations come from the DFT code's own form of intrinsic atomic orbitals, and bond orders are Wiberg–Mayer indices in similar orbitals.", "spin_orbit_coupling": "Its shift is that of self-consistent two-component PBE0, in a triple-zeta basis with spin–orbit core potentials on heavy atoms. A light degenerate radical has its first-order lowering instead, and a free F, Cl or Br atom has its hydride's shift plus that lowering (an atom's from the DFT code's built-in PBE atom)."}, "check_against_measurements": "This reaction counts as unchecked, as the check had too few cases like it. On 25 measured binding enthalpies of neutral ligands (mostly CO on transition metals, and amines and ethers on group 13), ωB97M-V is off by a mean of 13 kJ/mol (12%), and misses the marks that were set beforehand.", "check_of_the_search": "Of 139 random reactions that were searched again, with 2.5 times the effort and other random starts, 0 of 263 species and 2 of 32 saddles came out over 4 kJ/mol lower. The largest fall in a barrier was 41 kJ/mol (13%). The reaction enthalpies moved by a mean of 0.1 kJ/mol (0.04%). That leaves out 1 whose repeat hadn't ended.", "products_less_reactants": {"enthalpy_at_298_K_kJ_per_mol": {"ωB97M-V": 404.6, "PBE0-D3(BJ)": 418.2, "r²SCAN-D4": 417.2, "ωB97M(2)": 441.2, "CCSD(T)": 420.7}, "agreement": "The 5 values agree on its sign. They span 37 kJ/mol, or 9% of ωB97M-V's.", "its_parts_kJ_per_mol": {"ωB97M-V electronic energy": 421.3, "spin–orbit shift": -10.4, "PBE0-D3(BJ) zero-point energy": -8.3, "heating to 298 K": 2.0}, "PBE0-D3(BJ)_entropy_at_298_K_J_per_mol_K": 213, "ωB97M-V_Gibbs_energy_at_1_bar_kJ_per_mol": {"298 K": 341, "500 K": 297, "700 K": 253}, "D3(BJ)_dispersion's_part_of_PBE0's_value_kJ_per_mol": 27.2}, "the_broken_bond_in_PBE0-D3(BJ)": {"ligand": "chd", "binds": "by 4 of its 4 possible donor atoms", "distances_Å": {"Ir–C": [2.077, 2.081, 2.117, 2.123]}, "sum_of_those_bonds'_orders": 2.14, "ligand's_intrinsic_charge_e": -0.28, "ligand's_Bader_charge_e": -0.23, "electronic_energy_to_part_the_unrelaxed_fragments_kJ_per_mol": 609, "their_relaxation_afterwards_kJ_per_mol": {"the rest": -19, "the ligand": -154}}, "ceilings_on_the_rate": {"method": "A rough ceiling, as no path was searched: the equilibrium constant, times the rate at which the two products would rejoin if every collision of hard spheres 5 Å across did so, and at most kT/h. A barrier to rejoining, a change of spin or the need to line up makes the real rate lower, perhaps by powers of ten. It's the forward rate alone, in the high-pressure limit, so a small molecule at a reactor's pressure can be far slower, and a surface far faster. The rates aren't checked against measurements, and an error of 10 kJ/mol changes one 8-fold at 300 °C. The methods share their entropies, whose error can be tenfold too, and isn't in the spread.", "200 °C": {"log10_of_the_rate_per_s": {"ωB97M-V": -23.7, "PBE0-D3(BJ)": -25.2, "r²SCAN-D4": -25.1, "ωB97M(2)": -27.8, "CCSD(T)": -25.5}, "spread_across_methods_in_powers_of_ten": 4.0, "in_ωB97M-V": {"set_by": "the products' parting", "ΔH_kJ_per_mol": 403, "log10_of_the_prefactor_of_exp(−ΔH/RT)_per_s": 20.7}}, "300 °C": {"log10_of_the_rate_per_s": {"ωB97M-V": -15.9, "PBE0-D3(BJ)": -17.2, "r²SCAN-D4": -17.1, "ωB97M(2)": -19.3, "CCSD(T)": -17.4}, "spread_across_methods_in_powers_of_ten": 3.3, "in_ωB97M-V": {"set_by": "the products' parting", "ΔH_kJ_per_mol": 401, "log10_of_the_prefactor_of_exp(−ΔH/RT)_per_s": 20.6}}, "400 °C": {"log10_of_the_rate_per_s": {"ωB97M-V": -10.5, "PBE0-D3(BJ)": -11.5, "r²SCAN-D4": -11.5, "ωB97M(2)": -13.3, "CCSD(T)": -11.7}, "spread_across_methods_in_powers_of_ten": 2.8, "in_ωB97M-V": {"set_by": "the products' parting", "ΔH_kJ_per_mol": 400, "log10_of_the_prefactor_of_exp(−ΔH/RT)_per_s": 20.6}}}, "species": [{"species": "Ir(iPr-amd)(chd)", "name": "(1,3-cyclohexadiene)(N,N'-diisopropylacetamidinato)iridium", "formula": "C14H25IrN2", "spin": "singlet", "spins_tried": ["singlet", "triplet"], "starts_relaxed": {"by the learned potential": 58, "by DFT, until clearly higher": 5}, "in_PBE0-D3(BJ)": {"bonds_to_the_centre": [{"ligand": "iPr-amd", "count": 1, "binds": "by 2 of its 2 possible donor atoms", "distances_Å": {"Ir–N": [2.07, 2.079]}, "sum_of_those_bonds'_orders": 0.89, "ligand's_intrinsic_charge_e": -0.31}, {"ligand": "chd", "count": 1, "binds": "by 4 of its 4 possible donor atoms", "distances_Å": {"Ir–C": [2.077, 2.081, 2.117, 2.123]}, "sum_of_those_bonds'_orders": 2.14, "ligand's_intrinsic_charge_e": -0.28}], "angles_degrees": {"N–Ir–N": [63], "N–Ir–chd": [148, 149]}, "centre's_charge_e": {"intrinsic": 0.59, "Bader": 0.66}, "dipole_moment_D": 2.2, "highest_filled_level_eV": -5.12, "orbital_gap_eV": 4.31, "zero_point_energy_kJ_per_mol": 970.5, "entropy_at_298_K_J_per_mol_K": 596, "strongest_harmonic_infrared_bands_[cm⁻¹,km/mol]": [[1554, 296], [1581, 160], [3015, 110], [3034, 98], [3132, 159]], "atoms_Å": "Ir 0.000 0.000 0.000; C -1.894 0.122 3.237; C -0.523 -0.542 3.182; C 0.558 0.382 3.717; N -0.189 -0.934 1.837; C -0.477 -2.109 1.293; C -1.031 -3.274 2.045; N -0.216 -2.067 -0.002; C -0.512 -3.090 -0.970; C -1.915 -2.916 -1.538; C 0.539 -3.058 -2.066; H -1.904 1.000 2.588; H -2.674 -0.557 2.887; H -2.141 0.436 4.253; H -0.549 -1.437 3.817; H 0.636 1.267 3.084; H 0.331 0.704 4.735; H 1.527 -0.118 3.714; H -2.035 -3.044 2.406; H -0.410 -3.488 2.916; H -1.083 -4.165 1.425; H -0.455 -4.073 -0.485; H -2.011 -1.926 -1.987; H -2.668 -2.998 -0.751; H -2.130 -3.668 -2.301; H 0.535 -2.083 -2.559; H 1.534 -3.217 -1.650; H 0.344 -3.826 -2.817; C -1.713 1.607 -1.810; C -1.641 2.423 -0.513; C -0.407 2.065 0.278; C 0.846 1.864 -0.350; C 0.785 1.109 -1.576; C -0.520 0.689 -1.933; H -2.622 1.001 -1.827; H -1.764 2.263 -2.686; H -2.522 2.233 0.105; H -1.642 3.499 -0.725; H -0.374 2.467 1.287; H 1.795 2.111 0.109; H 1.684 0.771 -2.074; H -0.583 -0.037 -2.739"}}, {"species": "Ir(iPr-amd)", "name": "(N,N'-diisopropylacetamidinato)iridium", "formula": "C8H17IrN2", "spin": "singlet", "spins_tried": ["singlet", "triplet", "quintet"], "electronic_energies_of_other_low_spins_over_this_one_kJ_per_mol": {"triplet": {"ωB97M-V": 23.5, "PBE0-D3(BJ)": 25.4, "r²SCAN-D4": 20.3, "ωB97M(2)": 38.1}}, "starts_relaxed": {"by the learned potential": 74, "by DFT, until clearly higher": 5}, "in_PBE0-D3(BJ)": {"bonds_to_the_centre": [{"ligand": "iPr-amd", "count": 1, "binds": "by 2 of its 2 possible donor atoms", "distances_Å": {"Ir–N": [1.962, 1.963]}, "sum_of_those_bonds'_orders": 1.57, "ligand's_intrinsic_charge_e": -0.01}], "angles_degrees": {"N–Ir–N": [65]}, "centre's_charge_e": {"intrinsic": 0.01, "Bader": 0.22}, "dipole_moment_D": 2.63, "highest_filled_level_eV": -4.4, "orbital_gap_eV": 3.03, "zero_point_energy_kJ_per_mol": 640.1, "entropy_at_298_K_J_per_mol_K": 506, "strongest_harmonic_infrared_bands_[cm⁻¹,km/mol]": [[1360, 61], [1454, 106], [1559, 355], [3045, 74], [3126, 145]], "atoms_Å": "Ir 0.000 0.000 0.000; C 2.337 1.439 2.398; C 2.747 0.303 1.470; C 2.680 -1.042 2.172; N 1.922 0.274 0.289; C 2.103 0.945 -0.838; C 3.332 1.657 -1.273; N 0.953 0.856 -1.487; C 0.518 1.617 -2.628; C -0.391 0.764 -3.494; C -0.169 2.906 -2.196; H 2.451 2.407 1.908; H 1.285 1.328 2.672; H 2.940 1.435 3.309; H 3.781 0.472 1.143; H 2.983 -1.846 1.501; H 1.655 -1.242 2.494; H 3.323 -1.052 3.054; H 3.341 2.683 -0.895; H 3.390 1.697 -2.360; H 4.222 1.151 -0.899; H 1.411 1.873 -3.212; H -0.709 1.314 -4.382; H -1.283 0.481 -2.930; H 0.114 -0.151 -3.804; H -0.533 3.463 -3.062; H 0.514 3.544 -1.633; H -1.015 2.672 -1.547"}}, {"species": "chd", "name": "1,3-cyclohexadiene", "formula": "C6H8", "smiles": "C1=CCCC=C1", "spin": "singlet"}], "run_times": ["search over shapes, conformers and spins, with the learned potential OrbMol-v2, 3 runs (14 to 42 atoms): 26 to 567 s each on 4 vCPUs (AMD EPYC).", "PBE0-D3(BJ) relaxations and vibrations, in the DFT code, 2 runs (28 to 42 atoms): 1,354 to 1,961 s each on 16 vCPUs (AMD EPYC).", "single points in four functionals, with PBE0's charges and bond orders, in the DFT code, 3 runs (28 to 42 atoms): 452 to 1,298 s each on 16 vCPUs (AMD EPYC).", "PBE0-D3(BJ) relaxations and vibrations, in the DFT code (14 atoms): 26 s on 4 vCPUs (AMD EPYC).", "single points in four functionals, with PBE0's charges and bond orders, in the DFT code (14 atoms): 58 s on 4 vCPUs (AMD EPYC).", "PBE0 single points without and with spin–orbit coupling, in the DFT code (42 atoms): 55 s on 16 vCPUs (AMD EPYC).", "CCSD(T) in a triple-zeta basis, and MP2 in a quadruple-zeta one, in the DFT code, 2 runs (28 to 42 atoms): 72 to 285 s each on one H200.", "PBE0 single points without and with spin–orbit coupling, in the DFT code (28 atoms): 294 s on 8 vCPUs (AMD EPYC).", "PBE0 single points without and with spin–orbit coupling, in the DFT code (14 atoms): 6 s on 4 vCPUs (AMD EPYC).", "CCSD(T) in a triple-zeta basis, and MP2 in a quadruple-zeta one, in the DFT code (14 atoms): 39 s on 16 vCPUs (AMD EPYC).", "PBE0-D3(BJ) single points of the two unrelaxed fragments, in the DFT code (28 atoms): 105 s on 16 vCPUs (AMD EPYC)."]}